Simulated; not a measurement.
{"formula": "Ba2HfTaS6", "space_group": "R-3m", "property": "orbital make-up of the electronic states", "method": {"name": "r²SCAN, with Löwdin's projections of the states", "program": "our DFT code", "known_error": "In our tests on 61 crystals, our DFT code and VASP agreed within 0.05 eV on a centre and 1 point on a share nine times in ten, but another choice of orbitals often changes a share by 10 to 60% of itself, and typically moves a centre by 0.1 eV, or by 0.3 for an early metal's d and 0.7 for a metal's p."}, "notes": ["Our DFT code projects the states on free atoms' orbitals, made orthogonal by Löwdin's method, and our own script averages over energy, so counts and shares are approximate.", "A shell's centre is the mean energy of the middle 80% of its filled states, over all its element's atoms, and its marks are the means around their 10% and 90% points. Its count includes its share of the bonds, so a formally empty shell has one too.", "Energies are from the Fermi level, and states are counted down to −17 eV. A shell may have gaps between its marks, so its centre is a mean and needn't be a level. Weight in a distant band can pull a mark far out, and the centre too.", "Densities of states are of both spins, and are converged to about 5%, except beside narrow peaks and in dips. Those at the Fermi level are averaged over about 0.1 eV, so beside a steep edge they take in its tail.", "The rest of the states lies in shells that aren't named, such as most elements' outer s, or in no orbital, as between the atoms. Most metals' empty p shells aren't projected on, so their neighbours' counts and shares take in part of that weight.", "The empty d shell of Ba is projected on for the shares, and not for the counts.", "The d shell of Ba is wide enough to take in part of the neighbours' states, so its weight at the Fermi level can be too high.", "These states are calculated without spin–orbit coupling, which would split Ba 5p, Hf 5d and Ta 5d."], "caution": "The crystal's structure or ground state is in some doubt; see the notes after the results.", "values": {"filled_shells": {"Ba 5p": {"electrons_per_atom": 6.0, "centre_eV": -13.92, "lower_mark_eV": -14.4, "upper_mark_eV": -13.1}, "Hf 5d": {"electrons_per_atom": 2.9, "centre_eV": null, "lower_mark_eV": null, "upper_mark_eV": -1.5}, "Ta 5d": {"electrons_per_atom": 3.7, "centre_eV": null, "lower_mark_eV": null, "upper_mark_eV": -1.2}, "S 3p": {"electrons_per_atom": 4.9, "centre_eV": -3.51, "lower_mark_eV": -5.4, "upper_mark_eV": -1.8}}, "states_at_the_fermi_level_per_eV_per_atom": 0.091, "mean_states_per_eV_per_atom_in_ranges_from_the_fermi_level": {"−1.5 to 0 eV": 0.13, "−0.3 to 0 eV": 0.16, "0 to 0.3 eV": 0.16, "0 to 1.5 eV": 0.29}, "shares_at_the_fermi_level_percent": {"Ta 5d": 44, "S 3p": 25, "Hf 5d": 22, "Ba 5d": 4, "the rest": 5}, "states_at_the_fermi_level_per_eV_per_atom_of_its_element": {"Ba 5d": 0.019, "Hf 5d": 0.2, "Ta 5d": 0.4, "S 3p": 0.038}}, "structure": {"cell": {"a": 6.967, "c": 34.671}, "sites": [["Ba", "6c", 0, 0, 0.1269], ["Ba", "6c", 0, 0, 0.2924], ["Hf", "6c", 0, 0, 0.4167], ["Ta", "3a", 0, 0, 0], ["Ta", "3b", 0, 0, 0.5], ["S", "18h", 0.1643, 0.8357, 0.0401], ["S", "18h", 0.1645, 0.8355, 0.2078]], "relaxed_in": "r²SCAN", "starting_structure": "a calculated one from the Alexandria database"}, "ground_state": {"method": "r²SCAN", "program": "our DFT code", "energy_above_hull_meV_per_atom": 49, "magnetic_order": "none"}, "notes_on_the_results": {"notes": ["Part of Hf 5d lies far down, among the s bands, which pull its lower mark down to −12.7 eV, and can pull its centre too, which comes out at −4.86 eV, so neither is given as a value.", "Part of Ta 5d lies far down, among the s bands, which pull its lower mark down to −11.0 eV, and can pull its centre too, which comes out at −4.71 eV, so neither is given as a value.", "Within 1.5 eV of the Fermi level the density of states, per eV and atom and averaged over about 0.1 eV, is highest (0.52) at +1.00 eV. It stays above half of that from +0.63 to +1.38 eV. Within 1.5 eV of the Fermi level it is lowest (0.010) at −1.00 eV.", "The remaining notes are on the crystal's structure and ground state.", "The ground state's bands, in r²SCAN, touch or overlap only slightly, and that functional can close a real gap.", "Spin–orbit coupling takes the ground state's density of states at the Fermi level from 0.09 to 0.12 per eV per atom."]}, "run_times": {"this_property": ["Our DFT code, r²SCAN single point with density of states, 2 runs (20 atoms, 6×6×6 k-mesh, 11×11×11 k-mesh for the density of states): 71 to 94 s each on 16 vCPUs (Intel Xeon).", "Of these, the runs added for the analysis of the shells (methods run: r²SCAN) used 25 vCPU-minutes.", "Of these, the runs added for the analysis of the Fermi level (methods run: r²SCAN) used 19 vCPU-minutes.", "A calculation may also rest on runs that weren't added for it."]}}